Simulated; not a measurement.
{"formula": "WRh2Pt2", "space_group": "C2/m", "property": "optical response and colour of a metal", "method": {"name": "r²SCAN", "program": "dft", "known_error": "In our tests on 21 metals, its reflectance near 633 nm missed the measured one by 4 percentage points in the median, but by 19 to 28 in copper, TiN and AuAl₂, and in an earlier test by 38 in VN."}, "notes": ["The spectrum is that of independent particles, without local fields or spin–orbit coupling. The free electrons' damping isn't calculated, but taken as 0.1 eV. The transitions between bands are smeared by 0.1 eV, and their lifetimes, which would smooth peaks and dips, are left out.", "A reflectance is a flat surface's at normal incidence, and the colour is that of its mirror reflection in daylight. They and ε are means over polarisations. The film is free-standing and has that mean ε, and the sunlight is AM1.5G. The sphere is far smaller than the wavelength, and a value for a range is a mean over photon energy.", "The lowest plasmon is taken as the first energy at which ε₁ rises through zero with an ε₂ under 2, or under 5 if that zero is sharp."], "values": {"unscreened_plasma_energy_of_free_electrons_eV": 4.63, "least_unscreened_plasma_energy_over_polarisations_eV": 4.27, "polarisation_of_plasmon_and_onset": "in the direction in which the crystal conducts best", "lowest_plasmon_eV": null, "interband_onset_eV": null, "reflectance_percent": {"450 nm": 68, "550 nm": 68, "633 nm": 66, "650 nm": 67}, "permittivity_at_633_nm": {"ε1": -2.1, "ε2": 45}, "interband_ε2": {"0.5 eV": 134, "0.75 eV": 84, "1 eV": 55, "1.25 eV": 41, "1.5 eV": 39, "2 eV": 43, "3 eV": 25, "5 eV": 7.3}, "plasmonic_quality_−ε1/ε2_at_633_nm": 0.05, "colour_CIELAB": {"L*": 86, "a*": -2, "b*": 0, "C*": 2}, "sunlight_absorbed_by_an_opaque_piece_percent": 31, "daylight_through_a_10_nm_film_percent": 8, "width_of_hyperbolic_range_eV": 0.0, "absorption_of_a_small_sphere_in_water_um2_per_um3": {"400 to 700 nm": 7.4, "700 to 1350 nm": 3.1}, "mean_interband_ε2_from_800_to_2500_nm": 65}, "structure": {"cell": {"a": 8.67, "b": 3.864, "c": 6.144, "beta": 134.65}, "sites": [["W", "2a", 0, 0, 0], ["Rh", "4i", 0.3927, 0, 0.1865], ["Pt", "4i", 0.2035, 0, 0.6027]], "relaxed_in": "r²SCAN", "starting_structure": "a calculated one from the Alexandria database"}, "ground_state": {"method": "r²SCAN", "program": "dft", "energy_above_hull_meV_per_atom": 49, "magnetic_order": "none"}, "notes_on_the_results": {"notes": ["The free electrons' plasma energy is 4.63 eV (4.9 along b, 4.7 at 14° from c and 4.3 at 59° from a). The plasmon is given for light polarised in the direction in which the crystal conducts best. That polarisation's ε₁ first rises through zero at 1.41 eV, but with an ε₂ of 39 that is too damped to count as a plasmon. That polarisation has no plasmon up to 24 eV.", "For light polarised in the direction in which the crystal conducts best, the ε₂ of the transitions between bands is already over 1 at 0.3 eV, the lowest energy that is looked at, so no onset is given.", "At 633 nm, by axis, ε is −5.3 + 47i along c, −1.6 + 45i along b and 0.41 + 43i perpendicular to the bc plane. Depending on the polarisation, the reflectance runs from 65 to 68%, a contrast of 3 points.", "The absorption of a small sphere of it in water has no strong, clear peak between 0.5 and 5 eV, but rises to 62 μm² per μm³ by 5 eV. The sphere's plasmon needs ε₁ near −3.5 and a small ε₂.", "From 1.84 eV to 2.24 eV, ε₁ is negative for one polarisation and positive for another, and that is the widest of several such stretches. But to count as hyperbolic it has to be larger in size than ε₂ in both, and no such range is 0.05 eV wide. Within that stretch it comes nearest at 2.08 eV, where ε is −4.5 + 44i at 9° from c and 1.9 + 42i nearly perpendicular to the bc plane."]}, "run_times": {"this_property": ["r²SCAN single point with independent-particle optics (5 atoms, 864 k-points, 432-point k-mesh for the optics, 92 bands, k·p interpolation between the k-points): 96 s on 4 vCPUs (Intel Xeon)."]}}